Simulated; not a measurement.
{"title": "Dissociative adsorption, on bare monoclinic HfO₂(-111): NH₃ dissociates at a bond to H", "sort": "dissociative adsorption", "process": "Steps of this sort occur in chemical vapour and atomic layer deposition. These molecules and this surface are one of many combinations that were calculated for comparison, and need not be a working process.", "equation": "NH₃ → NH₂* + H*", "notation": "A star marks what is bound to the surface.", "surface": "bare monoclinic HfO₂(-111)", "molecules": ["NH₃, ammonia"], "series": [{"series": "on several surfaces: NH₃ dissociates at a bond to H", "what_changes": "the surface", "here": "bare monoclinic HfO₂(-111)"}, {"series": "on bare monoclinic HfO₂(-111): HY dissociates at a bond to H", "what_changes": "the molecule HY", "here": "NH₃"}], "method": {"slab": "The slab was cut from the bulk crystal, with 3 trilayers, of which the lowest is held. Its back is bare and relaxed. The cell has r²SCAN+rVV10's own lattice constants. For this record DFT relaxed all but the 36 held atoms of the slab's 108 (Hf₃₆O₇₂), in a periodic cell of 11.87 by 12.09 Å at 114° (1.31 nm²) that is 22.5 Å high. Any DFT that went into making the slab beforehand, as for its lattice constants, was done in our DFT code, another plane-wave PAW code.", "dft": "Plane-wave PAW DFT in VASP 6.6.1, with a cutoff of 500 eV, the Γ point alone, Gaussian smearing of 0.01 eV and a dipole correction. Each gas is one molecule in a box, at the same cutoff. The PAW datasets are VASP's H_GW, Hf_sv_GW, N_GW_new and O_GW_new, whose projectors are applied in real space on slabs. Structures were converged on r²SCAN+rVV10's own forces, to 0.03 eV/Å unless a doubt says otherwise, by our optimiser, in which a learned potential only chooses the next point. Each energy is then a single point from a fresh start, with its total moment held at a whole number. Where a closed shell on a slab had orbitals that polarise easily, or a narrow gap, a start with opposed moments was tried too, and a triplet if that won, if the gap was narrow or, in r²SCAN+rVV10, if one atom had filled and empty levels close together. A molecule with a small gap was tried at other total moments. Other methods began from r²SCAN+rVV10's moments, and on a slab kept an open shell's total. The lowest state is given, and that search can miss a lower one. The values in HSE06-D3(BJ), rev-vdW-DF2 and RPBE are such single points on r²SCAN+rVV10's structures, and not those methods' own minima or saddles. RPBE has no dispersion term, so can put a state that dispersion binds, as it does a large adsorbed molecule, far too high. Short launches in RPBE start each run, seed its spins, and print the charges of r²SCAN+rVV10's orbitals, which they then hold still. Their energies and forces, of which VASP can warn, aren't used.", "search": "Paths were searched with the potential PET-MAD (PET-MAD-S 1.6, learned from r²SCAN without spin), with D3(BJ) added. From 8 choices of reacting atoms it relaxed 192 poses with the bonds half made, tried to climb from 11 of them to saddles, and drove the bonds from 20 other starts, and found 27 paths, repeats included. The choices were of these sorts: with the molecule's H brought to an O atom bonded to two Hf, and its N to a Hf atom bonded to six O, across the bond between those; with the molecule's H brought to an O atom bonded to two Hf, and its N to a Hf atom bonded to six O; with the molecule's H brought to an O atom bonded to three Hf, and its N to a Hf atom bonded to six O, across the bond between those; with the molecule's H brought to an O atom bonded to three Hf, and its N to a Hf atom bonded to six O; with the molecule's H brought to an O atom bonded to four Hf, and its N to a Hf atom bonded to six O; with the molecule's H brought to an O atom bonded to four Hf, and its N to a Hf atom bonded to six O, across the bond between those. A second learned potential made 136 further searches for saddles and relaxed 200 poses of the adsorbed gas. 3 of the lowest paths were then tried in DFT. The record gives one that runs downhill from the gas if there is one, and otherwise the lowest, preferring those without side reactions. Each saddle has a negative curvature in DFT, and was followed down on both sides. A lower path, or another reaction altogether, may exist. Any barrier between the gas and the path's start wasn't searched for in DFT.", "zero_point_terms": "They are harmonic, from the vibrations of 14 atoms at and around the reacting bonds, with all the others held. Each is for r²SCAN+rVV10's own states, and needn't suit a method whose value is between others. DFT's are from central differences of 0.03 Å, which soften the turning of an X–H, so that a free H₂'s or HF's reads up to about 200i cm⁻¹. "}, "known_errors": ["This sort of step missed our check against measurements. Against 2 measured activation energies of water's and methanol's sticking on Si(001), with zero-point terms added, r²SCAN+rVV10 was off by 0.45 eV on average (123% of their mean size), and too low in each. On the same structures the error was 0.27 eV (74%) in HSE06-D3(BJ), 0.33 eV (92%) in rev-vdW-DF2, 0.15 eV (40%) in RPBE. An apparent activation energy of sticking is only a rough measure of the saddle's energy from the gas. No precursor was checked. These checks, and any counts of repeated searches, are from calculations in our DFT code, another code. On our DFT code's structures for 81 cases, VASP's barriers and energies differed from that code's by a mean 0.016 eV in r²SCAN+rVV10 (1.4% of their mean size), by 0.009 eV or less in HSE06-D3(BJ) and RPBE (under 1%), and by 0.031 eV in rev-vdW-DF2 (3%). In the 38 quickest of 64 cases that were repeated whole, r²SCAN+rVV10's values differed by a median 0.013 eV (1%). But three of those searches ended with another path or site, and had values up to fourfold, or 1.5 eV, apart.", "In 97 random steps of this kind, searched with one potential, a second search with twice the tries found a path more than 0.1 eV lower, or one with no barrier, in 16, where barriers averaged 0.9 eV. Three slower ones hadn't ended, and neither search can find a mechanism that wasn't among its routes.", "In our DFT code, a finer k-mesh moved barriers and reaction energies by under 0.01 eV on average (under 1%), and by 0.17 eV at most.", "Energies are electronic ones, extrapolated to no smearing, with no zero-point, thermal or entropy terms and no spin–orbit coupling. They hold for this slab and coverage, and the slab's size wasn't varied for this case."], "reacting_bonds": {"site_and_mechanism": "with the molecule's H brought to an O atom bonded to two Hf, and its N to a Hf atom bonded to six O", "bonds_to_form": ["H110–O107", "N109–Hf93"], "bonds_to_break": ["H110–N109"]}, "outcome": "One saddle was found on the path.", "values": [{"quantity": "barrier", "definition": "The energy of the saddle less that of the path's start.", "eV": {"r²SCAN+rVV10": 0.66, "HSE06-D3(BJ)": 0.67, "rev-vdW-DF2": 0.65, "RPBE": 0.73}, "agreement": "The slab's 3 methods with dispersion span 0.02 eV, or 3% of r²SCAN+rVV10's value.", "zero_point_term_to_add_eV": {"r²SCAN+rVV10": -0.12}}, {"quantity": "saddle's energy from the gas", "definition": "The energy of the saddle less that of the reactants apart. It's negative where the saddle lies below the gas's level.", "eV": {"r²SCAN+rVV10": -0.79, "HSE06-D3(BJ)": -0.73, "rev-vdW-DF2": -0.67, "RPBE": -0.05}, "agreement": "The slab's 3 methods with dispersion agree on the sign, and span 0.12 eV, or 15% of r²SCAN+rVV10's value. RPBE, without dispersion, has the same sign as r²SCAN+rVV10.", "zero_point_term_to_add_eV": {"r²SCAN+rVV10": 0.0}}, {"quantity": "reverse barrier", "definition": "The energy of the saddle less that of the path's end.", "eV": {"r²SCAN+rVV10": 0.01, "HSE06-D3(BJ)": 0.04, "rev-vdW-DF2": -0.01, "RPBE": 0.05}, "agreement": "The slab's 3 methods with dispersion lie on both sides of zero, and span 0.05 eV.", "zero_point_term_to_add_eV": {"r²SCAN+rVV10": -0.04}}, {"quantity": "adsorption energy", "definition": "The energy of the path's start less that of the reactants apart. It's negative where the gas binds, before it reacts. Only places near the reacting sites were searched.", "eV": {"r²SCAN+rVV10": -1.45, "HSE06-D3(BJ)": -1.4, "rev-vdW-DF2": -1.32, "RPBE": -0.78}, "agreement": "The slab's 3 methods with dispersion agree on the sign, and span 0.13 eV, or 9% of r²SCAN+rVV10's value. RPBE, without dispersion, has the same sign as r²SCAN+rVV10.", "zero_point_term_to_add_eV": {"r²SCAN+rVV10": 0.12}}, {"quantity": "reaction energy", "definition": "The energy of the path's end less that of the reactants apart. It's negative where the step releases energy. The product is the minimum in which this path ends, and may not be the lowest.", "eV": {"r²SCAN+rVV10": -0.8, "HSE06-D3(BJ)": -0.77, "rev-vdW-DF2": -0.66, "RPBE": -0.09}, "agreement": "The slab's 3 methods with dispersion agree on the sign, and span 0.14 eV, or 18% of r²SCAN+rVV10's value. RPBE, without dispersion, has the same sign as r²SCAN+rVV10.", "zero_point_term_to_add_eV": {"r²SCAN+rVV10": 0.04}}, {"quantity": "reaction energy to the lowest product found", "definition": "The same equation's energy, to the lowest product of a separate search over sites and conformers, which a learned potential proposed and DFT relaxed. No path to that product was calculated. This case's series take this value. Its route or site, before it relaxed: with the molecule's H brought to an O atom bonded to two Hf, and its N to a Hf atom bonded to six O, across the bond between those. In it Hf97 is bonded to O76, O73, O94, O107, O103, O100 and N109; O107 is bonded to H110, Hf97 and Hf83; N109 is bonded to H112, H111, Hf90 and Hf97; H110 is bonded to O107.", "eV": {"r²SCAN+rVV10": -1.32, "HSE06-D3(BJ)": -1.25, "rev-vdW-DF2": -1.12, "RPBE": -0.39}, "agreement": "The slab's 3 methods with dispersion agree on the sign, and span 0.20 eV, or 15% of r²SCAN+rVV10's value. RPBE, without dispersion, has the same sign as r²SCAN+rVV10."}], "rate_constants": {"about": "log₁₀ of rates in s⁻¹ over one saddle at one site, by harmonic transition-state theory. Each takes its method's energies, and r²SCAN+rVV10's quantum vibrations of the atoms that the zero-point terms cover, with those under 50 cm⁻¹ raised to that. The spread is that of the methods with dispersion. It isn't the whole error, since tunnelling, other paths, anharmonic motion and the other atoms' entropy are left out. None is given where a barrier is too low for the theory, or from a molecule that the method binds by under 3kT. They haven't been checked against measurements, and aren't rates of growth or etching.", "tables": [{"of": "From the path's start over the saddle. The molecule can desorb instead, so this doesn't rank gases by how readily they react.", "rates": [{"celsius": 100, "log10_per_second": {"r²SCAN+rVV10": 4.9, "HSE06-D3(BJ)": 4.8, "rev-vdW-DF2": 5.0, "RPBE": 3.9}, "spread_in_decades": 0.2}, {"celsius": 200, "log10_per_second": {"r²SCAN+rVV10": 6.4, "HSE06-D3(BJ)": 6.3, "rev-vdW-DF2": 6.5, "RPBE": 5.6}, "spread_in_decades": 0.2}, {"celsius": 300, "log10_per_second": {"r²SCAN+rVV10": 7.4, "HSE06-D3(BJ)": 7.3, "rev-vdW-DF2": 7.5, "RPBE": 6.8}, "spread_in_decades": 0.2}, {"celsius": 400, "log10_per_second": {"r²SCAN+rVV10": 8.1, "HSE06-D3(BJ)": 8.1, "rev-vdW-DF2": 8.2, "RPBE": 7.6}, "spread_in_decades": 0.1}]}]}, "notes": ["HSE06-D3(BJ)'s exact exchange is on VASP's coarser grid (PRECFOCK = Fast). "], "states": {"about": "All of these are r²SCAN+rVV10's, unless a key names another method. An atom's number is its place in the cell, and a bonded neighbour is any atom within about 1.3 times the sum of the covalent radii, which at a saddle can be a mere contact. Energies count from the surface before the step, with any arriving gas far away. An imaginary wavenumber is from DFT's curvature along a direction that the optimiser's model gave, so its size is roughly a lower limit. Stiff vibrations are the harmonic ones above 1300 cm⁻¹, of the atoms around the reacting bonds alone. A slab's gap and edges are those of the whole thin slab at its k-points, surface states and underside included, so they aren't the material's own. Where a molecule has no bound empty level, its LUMO is a state of its box. The dipole is the whole cell's, and is positive where its positive end is on top. Bader's charges are from VASP's smooth valence density, in basins that critic2 found, and in tests lay up to 0.23 e from those of our DFT code (about 6% of Si's, and 10% of H's). ", "in_order": [{"state": "the surface before the step", "is": "a minimum", "bonded_neighbours_Å": {"Hf93": "O72 2.00, O105 2.07, O86 2.10, O96 2.15, O81 2.23, O100 2.23", "O107": "Hf97 1.97, Hf83 1.97"}, "bader_charges_e": {"Hf93": 2.63, "O107": -1.21}, "gap_eV": {"r²SCAN+rVV10": 4.52, "HSE06-D3(BJ)": 5.62}, "band_edges_from_the_vacuum_eV": {"r²SCAN+rVV10": {"highest_filled": -6.86, "lowest_empty": -2.34}, "HSE06-D3(BJ)": {"highest_filled": -7.55, "lowest_empty": -1.94}}, "dipole_e_Å": -0.01}, {"state": "the arriving gas", "is": "a molecule of NH₃", "lengths_Å": {"H110–N109": 1.01}, "stiff_vibrations_per_cm": [1663, 1665, 3449, 3570, 3574], "bonded_neighbours_Å": {"N109": "H111 1.01, H110 1.01, H112 1.01", "H110": "N109 1.01"}, "bader_charges_e": {"N109": -1.23, "H110": 0.41}, "homo_lumo_gap_eV": {"r²SCAN+rVV10": 6.21, "HSE06-D3(BJ)": 6.75}}, {"state": "the path's start", "is": "a minimum", "energy_eV": -1.45, "lengths_Å": {"H110–O107": 2.21, "N109–Hf93": 2.34, "H110–N109": 1.03}, "stiff_vibrations_per_cm": [1635, 1649, 3316, 3495, 3555], "bonded_neighbours_Å": {"Hf93": "O105 2.08, O72 2.09, O86 2.12, O96 2.16, O81 2.23, O100 2.30, N109 2.34", "O107": "Hf97 1.99, Hf83 2.00", "N109": "H112 1.02, H111 1.02, H110 1.03, Hf93 2.34", "H110": "N109 1.03"}, "bader_charges_e": {"Hf93": 2.66, "O107": -1.25, "N109": -1.34, "H110": 0.52, "sum over the atoms from the gas": 0.08}, "gap_eV": {"r²SCAN+rVV10": 4.53, "HSE06-D3(BJ)": 5.54}, "dipole_e_Å": 0.44}, {"state": "the saddle", "is": "a saddle", "energy_eV": -0.79, "lengths_Å": {"H110–O107": 1.1, "N109–Hf93": 2.17, "H110–N109": 1.54}, "angles_deg": {"N109–H110–O107": 171, "H110–N109–Hf93": 98}, "imaginary_wavenumber_per_cm": 218, "stiff_vibrations_per_cm": [1410, 1533, 1548, 3443, 3528], "bonded_neighbours_Å": {"Hf93": "O105 2.09, O86 2.13, O96 2.16, O72 2.20, O81 2.26, O100 2.36, N109 2.17", "O107": "H110 1.10, Hf97 2.10, Hf83 2.13", "N109": "H111 1.02, H112 1.02, Hf93 2.17", "H110": "O107 1.10"}, "bader_charges_e": {"Hf93": 2.66, "O107": -1.32, "N109": -1.37, "H110": 0.62, "sum over the atoms from the gas": 0.04}, "gap_eV": {"r²SCAN+rVV10": 4.17, "HSE06-D3(BJ)": 5.18}, "dipole_e_Å": 0.14}, {"state": "the path's end", "is": "a minimum", "energy_eV": -0.8, "lengths_Å": {"H110–O107": 1.01, "N109–Hf93": 2.11, "H110–N109": 1.89}, "stiff_vibrations_per_cm": [1531, 2876, 3462, 3551], "bonded_neighbours_Å": {"Hf93": "O105 2.10, O86 2.14, O96 2.15, O72 2.25, O81 2.27, O100 2.38, N109 2.11", "O107": "H110 1.01, Hf97 2.13, Hf83 2.16", "N109": "H111 1.01, H112 1.02, Hf93 2.11", "H110": "O107 1.01"}, "bader_charges_e": {"Hf93": 2.65, "O107": -1.35, "N109": -1.4, "H110": 0.66, "sum over the atoms from the gas": 0.06}, "gap_eV": {"r²SCAN+rVV10": 3.81, "HSE06-D3(BJ)": 4.82}, "dipole_e_Å": 0.1}]}, "structures": {"about": "Positions in Å of the reacting groups and the atoms that hold them, with the vacuum along +z. The slab is periodic in its plane, so two bonded atoms may be printed a cell apart. The minima and saddles are r²SCAN+rVV10's.", "the path's start": "O72 -1.10 6.55 11.65; O81 -3.16 7.37 12.87; Hf83 2.06 9.14 13.32; O86 0.88 7.48 13.51; Hf93 -1.15 6.91 13.71; O96 0.10 5.16 13.86; Hf97 -0.55 10.85 13.85; O100 -1.79 9.06 14.23; O105 -2.35 5.33 14.34; O107 0.93 9.89 14.78; N109 -0.54 7.32 15.94; H110 0.02 8.17 15.85; H111 -1.33 7.54 16.54; H112 0.01 6.60 16.39", "the saddle": "O72 -1.11 6.53 11.65; O81 -3.15 7.39 12.91; Hf83 2.11 9.10 13.23; O86 0.88 7.49 13.33; Hf93 -1.12 6.94 13.81; O96 0.12 5.18 13.89; Hf97 -0.62 10.87 13.81; O100 -1.83 9.15 14.24; O105 -2.34 5.32 14.34; O107 0.83 9.73 14.81; N109 -0.35 7.57 15.75; H110 0.40 8.84 15.29; H111 -1.04 7.93 16.41; H112 0.24 6.93 16.27", "the path's end": "O72 -1.11 6.53 11.65; O81 -3.14 7.39 12.93; Hf83 2.12 9.09 13.21; O86 0.88 7.50 13.37; Hf93 -1.13 6.94 13.86; O96 0.12 5.18 13.90; Hf97 -0.64 10.88 13.80; O100 -1.82 9.17 14.26; O105 -2.35 5.29 14.33; O107 0.86 9.77 14.83; N109 -0.50 7.44 15.82; H110 0.48 8.96 15.29; H111 -1.15 7.94 16.42; H112 -0.01 6.77 16.41"}, "run_times": ["search for the step's paths with the learned potential PET-MAD and D3(BJ) (112 atoms): 3,937 s on 16 vCPUs (AMD EPYC).", "first guesses at the step's saddles with the learned potential PET-MAD and D3(BJ) (112 atoms): 418 s on 16 vCPUs (AMD EPYC).", "searches for saddles and their ends with a learned potential, and not DFT, 3 runs (112 atoms): 10 to 171 s each on one shared H100.", "turning groups about their bonds, with no energies: 2 s on 4 vCPUs (AMD EPYC).", "relaxations with a learned potential, and not DFT, 2 runs (112 atoms): 25 to 43 s each on one shared H100.", "checks of the proposed structures with the learned potential PET-MAD and D3(BJ), 2 runs (112 atoms): 36 to 187 s each on 8 vCPUs (AMD EPYC, Intel Xeon).", "r²SCAN+rVV10 relaxation in VASP, with the learned potential PET-MAD choosing the steps, 7 runs (108 to 112 atoms): 471 to 660 s each on 32 vCPUs (AMD EPYC, Intel Xeon).", "r²SCAN+rVV10 single point in VASP, after a rough start in RPBE, 10 runs (108 to 112 atoms): 351 to 630 s each on 32 vCPUs (AMD EPYC, Intel Xeon).", "r²SCAN+rVV10 relaxation of a molecule in VASP, with the learned potential PET-MAD choosing the steps (4 atoms): 134 s on 8 vCPUs (AMD EPYC).", "r²SCAN+rVV10 single point of a molecule in VASP, after a rough start in RPBE (4 atoms): 120 s on 8 vCPUs (AMD EPYC).", "r²SCAN+rVV10 search for saddles and their ends in VASP, with the learned potential PET-MAD choosing the steps (112 atoms): 3,488 s on 32 vCPUs (AMD EPYC).", "search for the lowest product with the learned potential PET-MAD and D3(BJ) (112 atoms): 344 s on 16 vCPUs (Intel Xeon).", "rev-vdW-DF2 single point in VASP, after a rough start in RPBE, 5 runs (108 to 112 atoms): 311 to 510 s each on 16 vCPUs (AMD EPYC, Intel Xeon).", "RPBE single point in VASP, after a rough start in RPBE, 5 runs (108 to 112 atoms): 227 to 332 s each on 16 vCPUs (AMD EPYC, Intel Xeon).", "HSE06-D3(BJ) single point in VASP, after a rough start in RPBE, 5 runs (108 to 112 atoms): 1,136 to 1,822 s each on 32 vCPUs (AMD EPYC, Intel Xeon).", "rev-vdW-DF2 single point of a molecule in VASP, after a rough start in RPBE (4 atoms): 33 s on 8 vCPUs (Intel Xeon).", "RPBE single point of a molecule in VASP, after a rough start in RPBE (4 atoms): 15 s on 8 vCPUs (Intel Xeon).", "HSE06-D3(BJ) single point of a molecule in VASP, after a rough start in RPBE (4 atoms): 26 s on 8 vCPUs (Intel Xeon).", "r²SCAN+rVV10 force constants by finite differences in VASP, 4 runs (108 to 112 atoms): 6,495 to 14,094 s each on 32 vCPUs (AMD EPYC, Intel Xeon).", "r²SCAN+rVV10 force constants by finite differences in VASP (4 atoms): 578 s on 8 vCPUs (Intel Xeon)."]}